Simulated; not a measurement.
{"formula": "Ac2SeSF2", "space_group": "P-3m1", "property": "effective masses", "method": {"name": "r²SCAN without spin–orbit coupling or phonons, as the bare bands' conductivity masses, averaged over each edge's carriers at 300 K", "program": "The DFT code and BoltzTraP2 26.3.1", "known_error": "In our tests against HSE06 with spin–orbit coupling, r²SCAN's mean masses were 8% off for the electrons of 12 semiconductors and 13% off for the holes of nine, which were mostly too light."}, "notes": ["A carrier's mass is the harmonic mean over directions.", "The distance to the next band is the least at one k-point, among the states within 0.1 eV of the edge.", "Spin–orbit coupling on its heavy atoms can change the masses markedly.", "The remaining notes are on the crystal's structure and ground state.", "The gap in r²SCAN is typically 20 to 30% too narrow, by our tests.", "With spin–orbit coupling a gap in r²SCAN is usually too narrow, so it needn't be nearer the real one than the gap without."], "structure": {"cell": {"a": 4.35, "c": 8.2}, "sites": [["Ac", "2d", "1/3", "2/3", 0.2587], ["Se", "1a", 0, 0, 0], ["S", "1b", 0, 0, 0.5], ["F", "2d", "1/3", "2/3", 0.7389]], "relaxed_in": "r²SCAN", "starting_structure": "a calculated one from the Alexandria database"}, "values": {"electron_mass_mₑ": 0.41, "electron_masses_by_direction_mₑ": {"in the ab plane": 0.42, "along c": 0.39}, "electron_density_of_states_mass_mₑ": 0.41, "effective_density_of_conduction_states_at_300_K_per_cm3": 6.5e+18, "conduction_bottom_at": "Γ", "distance_to_the_next_conduction_band_eV": 1.65, "hole_mass_mₑ": 0.99, "hole_masses_by_direction_mₑ": {"in the ab plane": 1.3, "along c": 0.66}, "hole_density_of_states_mass_mₑ": 1.0, "effective_density_of_valence_states_at_300_K_per_cm3": 2.6e+19, "valence_top_at": "Γ", "distance_to_the_next_valence_band_eV": 0.0}, "ground_state": {"method": "r²SCAN", "program": "dft", "energy_above_hull_meV_per_atom": 7, "magnetic_order": "none"}, "run_times": {"this_property": ["r²SCAN single point with band energies, 4 runs (6 atoms, 81 k-points): from 4 s (bands at 20 k-points) to 16 s (bands at 54 k-points) on 4 vCPUs, summing to 37 s.", "r²SCAN single point with band energies, 2 runs (6 atoms, 81 k-points, bands at 320 k-points): 7 to 10 s each on 16 vCPUs (AMD EPYC).", "BoltzTraP2, band interpolation and Boltzmann transport (6 atoms, 4 bands, 193 irreducible k-points): 15 s on 4 vCPUs (AMD EPYC).", "Together these used 8.0 vCPU-minutes."]}}